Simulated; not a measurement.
{"property": "capture of carriers at a defect's level", "host": "silicon", "formula": "Si", "space_group": "Fd-3m", "defect": "S on a site of Si next to Sb on a site of Si", "symbol": "S_Si–Sb_Si", "level": "(+1/0)", "series": ["Capture at the levels of S_Si–Sb_Si in silicon", "Capture at the (+1/0) level of S_Si in silicon, alone and with a neighbouring defect", "Capture at the (+1/0) level of Sb_Si in silicon, alone and with a neighbouring defect"], "method": "Every value is calculated by DFT, and not measured, in our plane-wave PAW DFT code. Each is under its method's name: the screened hybrid HSE06; DD-r²SCAN, which is r²SCAN with a share of 1/ε∞ = 0.089 of unscreened exact exchange; the middle-range hybrid HISS; or plain r²SCAN, whose gap is too narrow. The cell has 216 sites, on r²SCAN's lattice, with a shifted 2×2×2 k-mesh and smooth cutoffs centred on 300 eV (HSE06 and HISS) and 330 eV (DD-r²SCAN and r²SCAN). Each charge's start came from a search of many sites, shapes and spins in r²SCAN and HSE06, on an earlier build. HSE06 relaxed those starts. To find two states that a downhill path joins, one charge's structure is then given the other charge and relaxed. Each method relaxed both states at those spins, and followed each along the line through the minima, with closed shells kept unpolarised. Lower electronic states were searched for at both minima's structures, and not at the other points. The points take a looser SCF tolerance than the default, which moved a test's energy by under 0.2 meV. Where the carrier leaves its orbital on the defect, the difference of the two curves is extended as a straight line. Levels have Kumagai and Oba's correction (Phys. Rev. B 89, 195205), and count from that method's own band edges. Cross-sections follow Alkauskas, Yan and Van de Walle (Phys. Rev. B 90, 075202), on each method's anharmonic curves. All take HSE06's electron–phonon coupling with the bands within 26 meV of the edge, uncorrected for the cell's charge, and a point charge's Sommerfeld factor at HSE06's harmonic mean mass. That analysis is by our own code. There is no spin–orbit coupling, dispersion term, vibrational entropy or narrowing of the gap by vibrations.", "lab_check": {"result": "This kind missed most of the marks that were set before it was compared with measurements. Only its levels passed. The figures are HSE06's, mostly for Si, Ge and GaN, and no gate oxide or silicon nitride was checked.", "levels": "Passed in HSE06 and DD-r²SCAN, and missed in the other two. 55 of 57 were found, and missed by 0.13 eV on average (10% of the gap), and by up to 0.67. DD-r²SCAN's missed by 0.13, HISS's by 0.18 and r²SCAN's by 0.28. Differences within a host missed by 0.14 eV, which is 90% of their mean size, though those over 0.2 eV had the right sign in 93% of pairs. The only three in oxides (Ga₂O₃ and ZnO) were all about 0.4 eV too shallow (34 to 71% of their depth). HSE06's gaps of GaN and AlN are 8% too narrow, and the other hybrids' 5 to 16% too wide. Oxides' gaps may be further off.", "relaxation_energies": "Missed. 20 were too large by 0.17 eV on average (53% of the measured mean), as an offset and not a factor, and the other hybrids' were larger still. In GaN about 0.07 eV of that comes from how the measured ones are defined. Changes within a host were good to 28%, and those over 0.1 eV had the right sign in 96% of pairs. Ten phonon energies were 37% too low, largely as they leave out the ions beyond the cell.", "light": "Missed. All 16 energies were too low, by 0.45 eV on average (17%; DD-r²SCAN's missed by 12% and HISS's by 11%) and by up to 1.3 in ZnO, though changes over 0.2 eV within a host all had the right sign. Ten widths in GaN were within 11% on average, but their order was unreliable.", "cross_sections": "Missed badly. 30 of 44 got a value. The 16 that release under three times their relaxation energy were off by a median factor of 10, and by up to 10⁵. The other 14 were off by a median factor of about 6,000, and by up to 10¹⁰ or more, nearly all too low, as were all 7 at attractive centres.", "barriers": "Missed. The cross-sections' own had a value for only 11, which missed by 0.02 eV on average, or as much as their size. Of the 16 classical barriers on the curves, 8 were under 0.1 eV, and the rest were 0.12 to 2.3 eV. So a high barrier or a small cross-section here doesn't show that the real capture is slow."}, "known_error": "A random sample, of 69 levels of 25 defects, was repeated in HSE06 in a cell about twice as large, at one k-point. In gaps over 2 eV the levels moved by 0.3% of the gap on average, the relaxation energies by 1.5% of their mean and the barriers by 5% of theirs. In narrower gaps those were 1.3%, 7% and 27%, the last mostly in a few cases. Cross-sections typically moved under twofold, but at worst by over 10⁵ (in Ge). By the later, fuller set of those repeats, about one in nine distances between the minima, and one in seven Huang–Rhys factors, moved by 10% or more. Searching 26 crossings in all coordinates changed their barriers by about 20% of their mean, and lowered 5 by over 0.1 eV. In a small cell, VASP's HSE06 repeated 172 sums of the two relaxation energies to 0.3% of their mean in the wider gaps, and to 0.5% in the narrower. In one more it ended in another electronic state, and was 55% higher. A barrier that rests on an extended curve is rough. Searching 61 defects again, with three times the random moves, found a lower state at 7 of their 183 stable charges (4%).", "definitions": "Q is the mass-weighted distance along the straight line from the higher charge's minimum (x = 0) to the lower's (x = 1). A charge's relaxation energy is its energy at the other's structure above its own minimum. Its phonon energy is from the cell's curvature along Q about that minimum, and its Huang–Rhys factor counts the phonons in its relaxation. A barrier on the curves is the least classical energy at which the two states meet, with the carrier at its band's edge. Tunnelling or a crossing off the line can make a real activation energy far lower, and a repulsive centre's field adds to it. Marcus's is (released − λ)²/4λ, for the mean relaxation energy λ, where the two are within twofold. A capture is inverted if it releases more than the final charge's relaxation energy. Light's energies are vertical ones, between the level and that band's edge. They're given where they lie in the gap and both charges keep the carrier on the defect, and don't show that it glows. A width is at half height, for a Gaussian. It takes one vibration along the line for all those in the cell, and so is narrower than they would give wherever soft and stiff ones both take part. A cross-section is for direct capture by many phonons alone, into one final structure, and is the coefficient over √(3kT/m), with the density-of-states mass. It leaves out capture through excited or hydrogen-like states, other vibrations, Auger capture and light, so a real one can be far larger. The carrier is taken to be in its band, though many oxides trap holes by themselves. A host's atom between the sites, with an empty site beside it, has sometimes just swung aside by about 1 Å, with its bonds whole. A small v is a vacancy.", "notes_with_values_in_HSE06_unless_they_name_another_method": ["Some of these results are doubtful; see the notes after them."], "band_gap_eV": {"HSE06": 1.14, "DD-r²SCAN": 1.15, "HISS": 1.42, "r²SCAN": 0.77}, "level_above_valence_band_eV": {"HSE06": 1.07, "DD-r²SCAN": 1.0, "HISS": 1.36, "r²SCAN": 0.72}, "distance_between_the_minima_u½Å": {"HSE06": 0.54, "DD-r²SCAN": 0.58, "HISS": 0.49, "r²SCAN": 0.51}, "longest_move_of_an_atom_Å": {"HSE06": 0.06, "DD-r²SCAN": 0.06, "HISS": 0.05, "r²SCAN": 0.06}, "states": [{"charge": 1, "net_spin_μB": 0, "structure_in_HSE06": "One S lies between the sites, with 3 Si at 2.29 Å. One Sb lies on a 4-fold site of Si, with 3 Si at 2.54 Å and 1 S at 3.24 Å. A 4-fold site of Si is empty, 1.03 Å from the S and 2.21 Å from the Sb. Those two atoms are 3.24 Å apart.", "relaxation_energy_eV": {"HSE06": 0.03, "DD-r²SCAN": 0.04, "HISS": 0.03, "r²SCAN": 0.03}, "phonon_energy_meV": {"HSE06": 30, "DD-r²SCAN": 30, "HISS": 32, "r²SCAN": 29}, "Huang_Rhys_factor": {"HSE06": 1.0, "DD-r²SCAN": 1.2, "HISS": 0.92, "r²SCAN": 0.92}}, {"charge": 0, "net_spin_μB": 1, "structure_in_HSE06": "One S lies 0.97 Å from a 4-fold site of Si, with 3 Si at 2.31 Å. One Sb lies on a 4-fold site of Si, with 3 Si at 2.54 Å and 1 S at 3.18 Å. Those two atoms are 3.18 Å apart.", "relaxation_energy_eV": {"HSE06": 0.03, "DD-r²SCAN": 0.03, "HISS": 0.02, "r²SCAN": 0.02}, "phonon_energy_meV": {"HSE06": 28, "DD-r²SCAN": 29, "HISS": 30, "r²SCAN": 28}, "Huang_Rhys_factor": {"HSE06": 0.95, "DD-r²SCAN": 1.1, "HISS": 0.81, "r²SCAN": 0.85}}], "electron_capture": {"reaction": "S_Si–Sb_Si(+1) + e⁻ → S_Si–Sb_Si(0)", "centre": "attractive", "energy_released_eV": {"HSE06": 0.07, "DD-r²SCAN": 0.14, "HISS": 0.05, "r²SCAN": 0.06}, "barrier_rests_on_an_extended_curve_in": "HSE06, DD-r²SCAN, HISS and r²SCAN", "barrier_on_the_curves_eV": {"HSE06": 0.02, "DD-r²SCAN": 0.11, "HISS": 0.01, "r²SCAN": 0.01}, "Marcus's_barrier_eV": {"HSE06": 0.01, "DD-r²SCAN": 0.08, "HISS": 0.01, "r²SCAN": 0.01}, "emitted_light_eV": {"DD-r²SCAN": 0.11}, "its_width_at_0_K_eV": {"DD-r²SCAN": 0.07}, "absorbed_light_that_frees_the_carrier_eV": {"HSE06": 0.1, "DD-r²SCAN": 0.18, "HISS": 0.08, "r²SCAN": 0.08}, "doubts_on_the_cross_section": "With the coupling at S_Si–Sb_Si(+1) instead, HSE06 gives 1.9e-14 cm². A value over 1.3e-13 cm² passes what s-wave scattering allows at 300 K, so it only shows that the capture is very fast.", "direct_multiphonon_cross_section_at_300_K_cm²": {"HSE06": 2.5e-13, "DD-r²SCAN": 6.7e-14, "HISS": 2.2e-13, "r²SCAN": 2.7e-13}, "its_range_among_the_hybrids_in_decades": 0.6, "in_HSE06": {"coupling_eV_per_u½Å": 0.063, "coupling_taken_at": "S_Si–Sb_Si(0)", "Sommerfeld_factor_at_300_K": 7.4, "coefficient_at_300_K_cm³_per_s": 5.2e-06, "cross_section_cm²": {"150 K": 4.5e-13, "450 K": 1.8e-13}, "its_activation_energy_near_300_K_eV": -0.02}}, "hole_capture": {"reaction": "S_Si–Sb_Si(0) + h⁺ → S_Si–Sb_Si(+1)", "centre": "neutral", "energy_released_eV": {"HSE06": 1.07, "DD-r²SCAN": 1.0, "HISS": 1.36, "r²SCAN": 0.72}, "barrier_rests_on_an_extended_curve_in": "HSE06, DD-r²SCAN, HISS and r²SCAN", "barrier_on_the_curves_eV": {"HSE06": "over 2.5", "DD-r²SCAN": "over 2.5", "HISS": "over 2.5", "r²SCAN": "over 2.5"}, "Marcus's_barrier_eV": {"HSE06": "over 2.5", "DD-r²SCAN": "over 2.5", "HISS": "over 2.5", "r²SCAN": "over 2.5"}, "emitted_light_eV": {"HSE06": 1.04, "DD-r²SCAN": 0.97, "HISS": 1.33, "r²SCAN": 0.69}, "its_width_at_0_K_eV": {"HSE06": 0.07, "DD-r²SCAN": 0.08, "HISS": 0.07, "r²SCAN": 0.07}, "absorbed_light_that_frees_the_carrier_eV": {"HSE06": 1.1, "DD-r²SCAN": 1.04, "HISS": 1.39, "r²SCAN": 0.74}, "doubts_on_the_cross_section": "In HSE06 the capture releases over three times its relaxation energy, where one vibration gives far too little, and other routes usually take over.", "direct_multiphonon_cross_section_at_300_K_cm²": {"HSE06": "under 1e-24", "DD-r²SCAN": "under 1e-24", "HISS": "under 1e-24", "r²SCAN": "under 1e-24"}, "in_HSE06": {"coupling_eV_per_u½Å": 0.0047, "coupling_taken_at": "S_Si–Sb_Si(+1)", "Sommerfeld_factor_at_300_K": 1.0}}, "agreement_between_methods": {"the_level_lies": {"in the gap's upper half": "HSE06, DD-r²SCAN, HISS and r²SCAN"}, "the_lower_barrier_on_the_curves_is": {"the electron's": "HSE06, DD-r²SCAN, HISS and r²SCAN"}, "the_electron's_capture_is": {"inverted": "HSE06, DD-r²SCAN, HISS and r²SCAN"}, "the_hole's_capture_is": {"inverted": "HSE06, DD-r²SCAN, HISS and r²SCAN"}, "range_of_λ_among_the_hybrids_as_percent_of_its_mean": 28}, "atoms_in_HSE06": {"orbital_that_takes_the_carrier": "By Löwdin's projections at x = 0.5 and one k-point, which can make like atoms differ, it has 10% on Si1 (mostly p), 10% on Si3 (mostly p), 7% on Si2 (mostly p) and 6% on S1 (mostly s), and 26% on the half of the atoms that is furthest from the defect.", "bonds_and_near_distances_that_change_most_Å_from_+1_to_0": ["Si2–S1 2.285 → 2.309", "Si1–S1 2.285 → 2.309", "Si3–S1 2.285 → 2.308", "Si8–Si2 2.370 → 2.354", "Si7–Si2 2.370 → 2.354", "Si1–Si9 2.370 → 2.354"], "columns": "atom | place at x = 0, in Å from the defect's middle | move to x = 1, in Å | moments at x = 0 and 1, in μB", "nearest_atoms": ["S1 | -0.82 -0.82 0.82 | 0.04 0.03 -0.04 | 0.00 0.05", "Sb1 | 1.05 1.05 -1.05 | 0.00 0.00 0.00 | 0.00 0.01", "Si1 | -1.68 -1.68 -1.11 | -0.01 -0.01 -0.02 | 0.00 0.08", "Si2 | 1.11 -1.68 1.68 | 0.02 -0.01 0.01 | 0.00 0.08", "Si3 | -1.68 1.11 1.68 | -0.01 0.02 0.01 | 0.00 0.08", "Si4 | 2.60 -0.24 -2.60 | 0.00 -0.01 0.00 | 0.00 0.00", "Si5 | 2.60 2.60 0.24 | 0.00 0.00 0.01 | 0.00 0.00", "Si6 | -0.24 2.60 -2.60 | -0.01 0.00 0.00 | 0.00 0.00", "Si7 | 2.47 -2.92 0.19 | 0.00 0.00 0.01 | 0.00 0.02", "Si8 | 2.47 -0.19 2.92 | 0.00 -0.01 0.00 | 0.00 0.02", "Si9 | -2.92 -0.19 -2.47 | 0.00 -0.01 0.00 | 0.00 0.02"]}, "curves_in_HSE06": {"columns": "x | Q in u½Å | the cell's energy in eV above its own minimum, of S_Si–Sb_Si(+1) | of S_Si–Sb_Si(0). Brackets mark a point that the curve leaves out, as one charge's electrons are changing their state there or before it, and a dash one that wasn't obtained.", "points": ["-9.54 | -5.11 | 2.586 | –", "-6.90 | -3.70 | 1.390 | –", "-4.46 | -2.39 | 0.593 | (0.719)", "-2.13 | -1.14 | 0.138 | (0.244)", "0.00 | 0.00 | 0.000 | 0.027", "0.25 | 0.13 | 0.002 | 0.015", "0.50 | 0.27 | 0.008 | 0.007", "0.75 | 0.40 | 0.017 | 0.002", "1.00 | 0.54 | 0.031 | 0.000", "3.28 | 1.76 | 0.336 | 0.150", "5.51 | 2.95 | 0.948 | 0.611", "7.76 | 4.15 | (1.821) | 1.386", "10.34 | 5.54 | (2.882) | 2.482"]}, "host_crystal": {"primitive_cell_Å": ["0.0000 2.7221 -2.7221", "-2.7221 -2.7221 0.0000", "0.0000 2.7221 2.7221"], "supercell_matrix": [[-3, -6, -3], [-3, 0, 3], [-3, 0, -3]], "nearest_image_Å": 16.3, "means_over_directions_in_HSE06": {"optical_permittivity": 11.22, "static_permittivity": 11.2}, "masses_of_one_band_and_valley_in_HSE06": {"electron": {"density_of_states": 0.32, "harmonic_mean": 0.26}, "hole": {"density_of_states": 0.57, "harmonic_mean": 0.22}}}, "notes_on_the_results": {"notes_with_values_in_HSE06_unless_they_name_another_method": ["In S_Si–Sb_Si(+1), S has left its site.", "In HSE06, HISS and r²SCAN the carrier's orbital reaches across much of the cell, so its values may depend on the cell's size."]}, "run_times": ["HSE06 relaxation and search for lower electronic states in our DFT code, 3 runs (216 atoms): 27 to 41 s each on one H100.", "HSE06 in our DFT code: both charges' relaxations, the points of both curves, and the searches for lower electronic states (216 atoms): 311 s on one H100.", "HSE06 relaxation of the perfect supercell, and band edges in the primitive cell, in our DFT code (216 atoms): 23 s on one H200.", "HSE06 electron–phonon couplings with the band edges in our DFT code (216 atoms): 239 s on one H100.", "DD-r²SCAN in our DFT code: both charges' relaxations, the points of both curves, and the searches for lower electronic states (216 atoms): 392 s on one H100.", "DD-r²SCAN relaxation of the perfect supercell, and band edges in the primitive cell, in our DFT code (216 atoms): 18 s on one H200.", "HISS in our DFT code: both charges' relaxations, the points of both curves, and the searches for lower electronic states (216 atoms): 315 s on one H100.", "HISS relaxation of the perfect supercell, and band edges in the primitive cell, in our DFT code (216 atoms): 29 s on one H100.", "r²SCAN in our DFT code: both charges' relaxations, the points of both curves, and the searches for lower electronic states (216 atoms): 2,608 s on 32 vCPUs (AMD EPYC 9755).", "r²SCAN relaxation of the perfect supercell, and band edges in the primitive cell, in our DFT code (216 atoms): 31 s on 32 vCPUs (AMD EPYC)."]}